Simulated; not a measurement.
{"formula": "Fe2CoPt", "space_group": "P4/mmm", "property": "plasma frequency and Fermi velocity", "method": {"name": "r²SCAN", "program": "The DFT code and BoltzTraP2 26.3.1", "known_error": "In our tests on 28 metals, its plasma frequencies missed the measured ones by 13% in the median and were mostly too high, most of all in the magnets Fe and FeSn, at 1.7 and 2.6 times the measured."}, "notes": ["BoltzTraP2 interpolated the bands from 210 irreducible k-points. The sums over the Fermi surface are at 300 K, without spin–orbit coupling. The plasma frequency is Drude's, unscreened. All electrons are taken to have one mean free path λ, which isn't calculated. Correlations that make electrons heavier are left out.", "These are the figures of the magnetic order that is given, and can change much with that order.", "The remaining notes are on the crystal's structure and ground state.", "r²SCAN puts the magnetic metals Cr, Fe and Co too low in energy beside many of their compounds, so one that has been made can seem unstable, most of all where that element is among its competing phases.", "r²SCAN can give a metal moments that are too large, or that the real one lacks, and can choose the wrong order."], "structure": {"cell": {"a": 2.803, "c": 6.461}, "sites": [["Fe", "2g", 0, 0, 0.226], ["Co", "1c", 0.5, 0.5, 0], ["Pt", "1d", 0.5, 0.5, 0.5]], "relaxed_in": "r²SCAN", "starting_structure": "a calculated one from the Alexandria database"}, "values": {"plasma_frequency_eV": 4.04, "rms_fermi_velocity_1e5_m_per_s": 4.18, "resistivity_times_mean_free_path_1e-16_ohm_m2": 13.5, "lowest_plasma_frequency_eV": 2.15, "highest_plasma_frequency_eV": 4.7, "resistivity_times_mean_free_path_along_best_axis_1e-16_ohm_m2": 10.2, "resistivity_times_mean_free_path_along_worst_axis_1e-16_ohm_m2": 40.4}, "ground_state": {"method": "r²SCAN", "program": "dft", "energy_above_hull_meV_per_atom": 62, "magnetic_order": "antiferromagnetic"}, "notes_on_the_results": {"notes": ["The plasma frequency is 4.70 eV in the ab plane and 2.15 along c, with a root mean square of 4.04. On their own k-mesh, these sums have 0.45 states per eV and atom at the Fermi level.", "The resistivity times λ is 10.2 × 10⁻¹⁶ Ω m² in the ab plane and 40.4 along c, with a harmonic mean of 13.5."]}, "run_times": {"this_property": ["r²SCAN single point with band energies, 3 runs (8 atoms, 2,166 k-points, spin-polarised): from 24 s (bands at 98 k-points) to 30 s (bands at 320 k-points) on 16 vCPUs (AMD EPYC), summing to 79 s.", "BoltzTraP2, band interpolation and Boltzmann transport, 2 runs (8 atoms, 18 bands): 8 s (210 irreducible k-points) and 9 s (98 irreducible k-points) on 4 vCPUs (AMD EPYC).", "Together these used 22 vCPU-minutes."]}}